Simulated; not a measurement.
{"formula": "InAl3P4", "space_group": "P-43m", "property": "point defect", "of": {"defect": "Si on Al's site"}, "method": {"name": "r²SCAN supercell at one k-point, searched from several starting structures in PBEsol, corrected for its size, and set against HSE06's band edges, with the energies of the states that are stable or nearly so from a larger supercell of 96 atoms", "program": "VASP 6.6.1, with our DFT code for the band edges and the permittivity, and pydefect 0.10.1 for the correction", "known_error": "Twenty donors' levels were 0.15 eV from measured ones on average, but the seven deeper than 0.1 eV were 0.4 off and the worst 1.4; formation energies were 0.5 eV off for Schottky and Frenkel pairs, nearly all in halides, and a like calculation of neutral oxygen vacancies was 0.8 eV off; those tests had no larger supercell."}, "notes": ["Charges from +1 to −1 were calculated, in a supercell of 48 atoms whose images lie 9.7 Å apart. There, at one mean-value k-point, away from Γ, VASP relaxed nine defect structures with PBEsol, and then, with r²SCAN, the best at each charge that the defect held. A relaxation stops, often at its first step in the second functional, once it is predicted to gain under 4 meV more in the first or 8 meV in the second, and that gain is counted. One that runs out of steps may have up to 50 meV left. The size correction (after Kumagai and Oba) uses a static permittivity of 10.2.", "A DX centre isn't ruled out, since the search has missed that deep state of charge −1 in other such donors. Only the nearest neighbours are listed, so longer bonds may be left out. HSE06 often makes so wide a gap too narrow, by a few tenths of an eV or, in the widest, by over 2 eV, so levels may lie further from one edge or both than is given, and one just inside the true gap may be missed. The edges' error also passes into the formation energies of charged states, and of those with a shallow or localised carrier.", "The remaining notes are on the crystal's structure and ground state.", "The gap in r²SCAN is typically 20 to 30% too narrow, by our tests."], "structure": {"cell": {"a": 5.58}, "sites": [["In", "1a", 0, 0, 0], ["Al", "3c", 0, 0.5, 0.5], ["P", "4e", 0.261, 0.261, 0.261]], "relaxed_in": "r²SCAN", "starting_structure": "an ordered model of a disordered alloy, made by putting other elements into a structure from the Materials Project or the Crystallography Open Database and relaxing it with the learned potential PET-OMat"}, "values": {"host_band_gap_eV": 2.41, "stable_charges": [1, 0], "transition_levels": [{"charges": "+1/0", "above_valence_band_eV": 2.33, "below_conduction_band_eV": 0.08, "kind": "shallow donor"}], "formation_energy_with_fermi_level_at_valence_band_top_eV": {"+1": -1.11, "0": 1.22, "-1": 3.91}, "formation_energy_with_fermi_level_in_mid_gap_eV": 0.1, "growth_for_these_energies": {"favours_the_defect": "most", "chemical_potentials_from_elements_at_0_K_eV": {"Si": 0.0, "Al": -1.13}, "in_equilibrium_with": ["the phases into which the crystal would decompose, in its place", "solid InP from the Materials Project", "solid SiP from the Materials Project"]}}, "ground_state": {"method": "r²SCAN", "program": "our DFT code", "energy_above_hull_meV_per_atom": 12, "magnetic_order": "none"}, "notes_on_the_results": {"notes": ["Aligned by the mean electrostatic potential, HSE06's valence-band top lies 0.30 eV below r²SCAN's, and its conduction-band bottom 0.05 eV above r²SCAN's, whose gap is 2.06 eV with the supercell's settings. Unless it is said below, a deep level stays put while those edges move, so its depth changes by that edge's shift.", "With r²SCAN, VASP also relaxed the states that are stable or nearly so in a larger supercell, of 96 atoms whose images lie 13.7 Å apart, and corrected them likewise. That changed their energies by 0.00 eV at +1 and −0.01 eV at −1. The results include those changes, while the structures and any other state's energy are the first cell's. Counting from the valence-band top, the first cell alone gave (+1/0) shallow, about 0.078 eV from the conduction-band bottom by a hydrogen-like model.", "The level (+1/0) is shallow: no deeper state of its electron was found by a search that began in PBEsol, and a hydrogen-like model with a calculated band mass of 0.6 free-electron masses binds it by roughly 0.078 eV. No negative state was found to be stable in the gap (though the crossing (+1/−1) lies only 0.10 eV inside the conduction band).", "At a charge of +1, it has 4 P at 2.30 Å, where Al had 4 P at 2.38 Å.", "At a charge of −1 it or the atoms near it can rearrange, but the best such structure that was found misses being stable by 0.28 eV where it comes nearest: it has 3 P at 2.28 to 2.33 Å, where Al had 4 P at 2.38 Å, and lies 1.3 Å off the site.", "These energies put the crystal 12 meV per atom above its competing phases of other formulas, which is within the functional's error, so it is taken as level with them, which narrows the chemical potentials' range or fixes them.", "With the Fermi level less than 1.11 eV above the valence-band top its energy is below zero, so it would form until it had pushed the Fermi level back."]}, "run_times": {"this_property": ["Our DFT code, r²SCAN single point (8 atoms, 54 k-points): 6 s on 4 vCPUs (AMD EPYC).", "Our DFT code, HSE06 single point (8 atoms, 54 k-points): 10 s on 16 vCPUs (AMD EPYC).", "Our DFT code, r²SCAN single point with band energies (8 atoms, 108 k-points, bands at 4 k-points): 5 s on 4 vCPUs (AMD EPYC).", "Our DFT code, r²SCAN DFPT Γ-point phonons, permittivity and Born charges with their ground state (8 atoms, 5×5×5 k-mesh, 5×5×5 k-mesh for the density and further k-points of its own for the field's response): 13 s on 16 vCPUs (AMD EPYC).", "pydefect, finite-size charge corrections, 10 runs: 2 s each on 4 vCPUs, summing to 20 s.", "Its runs, timed or not, include those on the perfect crystal, and any on an element, but not those behind its hull of competing phases."]}}